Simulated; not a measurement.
{"formula": "YF3", "space_group": "P6_3/m", "property": "point defect", "of": {"defect": "interstitial Li"}, "method": {"name": "HSE06 supercell at one k-point, with the atoms held where r²SCAN left them after a search in PBEsol, and corrected for its size", "program": "VASP 6.6.1, with our DFT code for the band gap and the permittivities, and pydefect 0.10.1 for the correction"}, "notes": ["Charges from +1 to −3 were calculated, in a supercell of 72 atoms whose images lie 10.2 Å apart. There, at one mean-value k-point, away from Γ, VASP relaxed eleven defect structures with PBEsol, and then, with r²SCAN, the best at each charge that the defect held. A relaxation stops, often at its first step in the second functional, once it is predicted to gain under 4 meV more in the first or 8 meV in the second, and that gain is counted. One that runs out of steps may have up to 50 meV left. The size correction (after Kumagai and Oba) uses a static permittivity of 6.4 to 9.0 by axis.", "Only its likeliest places were calculated, so a lower one may have been missed. Only the nearest neighbours are listed, so longer bonds may be left out.", "The remaining notes are on the crystal's structure and ground state.", "The gap of a halide in r²SCAN is typically 25 to 35% too narrow, by our tests."], "caution": "Some of these results are doubtful; see the notes after them.", "values": {"host_band_gap_eV": 10.43, "stable_charges": null, "transition_levels": null}, "structure": {"cell": {"a": 5.872, "c": 3.576}, "sites": [["Y", "2c", "1/3", "2/3", 0.25], ["F", "6h", 0.4053, 0.0855, 0.25]], "relaxed_in": "r²SCAN", "starting_structure": "a calculated one from the Open Quantum Materials Database"}, "ground_state": {"method": "r²SCAN", "program": "our DFT code", "energy_above_hull_meV_per_atom": 18, "magnetic_order": "none"}, "notes_on_the_results": {"notes": ["VASP then ran HSE06 on five of the defect's structures and on the perfect cell, with the atoms held. Those are the states that were stable in r²SCAN or might become so, and the hybrid hasn't tested any other charge. The valence-band top is the perfect cell's highest level, moved by r²SCAN's step from its k-point to the true top, and the gap of 10.4 eV is HSE06's by our DFT code.", "The study in r²SCAN has these doubts. A charge more negative than 0 would be unusual for this defect, and isn't counted. By this method an electron also traps itself in the perfect crystal, by 0.99 eV, so no more than the rest of its depth binds it to the defect. Whether a charge more negative than 0 is stable isn't known, since that turns on an energy that this method can't give. The hybrid ran only on its structures, so a level beside a charge of −1 isn't settled here either.", "As the Fermi level rises through the gap, the defect's charge seems to go from +1 to −1, then −3. (+1/−1) isn't settled: at a charge of 0, the study in r²SCAN, with self-interaction taken out, traps its electron, and the hybrid binds it less than that study does, and by under 0.6 eV if at all, on a structure from that study. Whatever that state's energy, the charges +1 and −1 cross 9.41 eV above the valence-band top and 1.02 eV below the conduction-band bottom, so the donor level is at least that deep. The charge of −1 may not be stable at all, since the state at a charge of 0 may lie lower. (−1/−3) isn't settled, and came out 10.13 eV above the valence-band top and 0.30 eV below the conduction-band bottom. It takes more than one electron at once, but there the charge −2 lies 0.06 eV higher, so near that a negative U isn't shown.", "Counting from the valence-band top, the study from r²SCAN's energies, in the same gap, has (+1/0) at 8.78 eV; (0/−1) unsettled at 9.98 eV; (−1/−3) at 10.05 eV. That study's energy at a charge of 0 isn't plain r²SCAN's, whose self-interaction tends to spread a carrier. The trapped electron's energy is taken from its orbital, as calculated in the same structure without that carrier. Not all of that study's levels are settled.", "At a charge of +1, it has 6 F at 2.15 to 2.23 Å. At a charge of −1, it has 4 F at 1.75 to 2.10 Å, and one F atom has moved 1.5 Å off its site. At a charge of −3, it has 3 F at 1.80 to 2.17 Å, and 2 F atoms have moved 1.2 to 1.3 Å off their sites.", "With self-interaction taken out, the study in r²SCAN traps an electron 1.65 eV from the conduction-band bottom, at a charge of 0. Methods can differ by half an eV or more on such a carrier, even on one structure.", "That near the conduction-band bottom, and at so high a charge, (−1/−3) may not lie in the gap at all, given the error of the correction for the cell's size. At a charge of −1 or −3 the defect has more electrons than its kind usually holds. The extra electrons may be trapped on the host's atoms beside it, and no run shows whether they would be lower if trapped far away.", "These further numbers aren't settled. A state at a charge of 0 isn't counted, since a carrier is bound less than in r²SCAN with its self-interaction taken out. If it is counted, then by HSE06's own states, at +1, 0, −1, −2 and −3, the metastable (+1/0) lies 0.55 eV below the conduction-band bottom.", "HSE06 often makes so wide a gap too narrow, by a few tenths of an eV or, in the widest, by over 2 eV, so levels may lie further from one edge or both than is given, and one just inside the true gap may be missed.", "The remaining notes are on the crystal's structure and ground state.", "The crystal lies 18 meV per atom above another structure of this formula, a measured one (COD 4124705) in space group Pnma."], "on_the_method": {"known_error": "This sort of defect wasn't checked systematically, but donors' levels deeper than 0.1 eV were 0.3 eV from measured ones on average, and anion vacancies' 0.5 eV."}}, "run_times": {"this_property": ["Our DFT code, r²SCAN single point (8 atoms, 112 k-points): 5 s on 4 vCPUs (AMD EPYC).", "Our DFT code, HSE06 single point with band energies (8 atoms, 96 k-points, bands at 1 k-point): 14 s on 16 vCPUs (AMD EPYC).", "Our DFT code, r²SCAN single point with band energies (8 atoms, 200 k-points, bands at 4 k-points): 6 s on 4 vCPUs (AMD EPYC).", "Our DFT code, r²SCAN DFPT Γ-point phonons, permittivity and Born charges with their ground state (8 atoms, 112 k-points, further k-points of its own for the field's response): 13 s on 16 vCPUs (AMD EPYC).", "pydefect, finite-size charge corrections, 23 runs: 2 to 4 s each on 4 vCPUs, summing to 68 s.", "Its runs, timed or not, include those on the perfect crystal, and the semilocal search for the defect's structures."]}}